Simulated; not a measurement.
{"series": "recombinative desorption, as the cover of the other sites changes (reaction: Br* + H* → HBr(g); crystal: Si; face: (001)-2×1; at the two atoms of one dimer (Si–Br and Ge–H))", "what_changes": "the cover of the other sites", "about": "These values are gathered from the members' own records, and the series may have further members that aren't given here. A pair of members is compared in the methods that have both. The methods disagree on it if two put it in opposite orders, each by more than any stated margin, and it's otherwise too close to tell if one is within that margin. Signs are counted likewise. A percentage is null where the mean size is within the margin. Agreement between methods doesn't show that they're right.", "quantities": [{"quantity": "the largest rise on the whole way from the reactants to the products, any desorption included, in eV", "methods_and_checks": [{"for": ["H"], "about": "Plane-wave PAW DFT on slabs in the DFT code, with no zero-point terms. A learned potential proposed the structures, r²SCAN+rVV10 converged them, and any other method is a single point on those. This sort of step missed our check against measurements. Against 6 measured barriers to the desorption of H₂ from Si, Ge and diamond, and of HCl and HBr from Ge, with zero-point terms added and the lowest of our mechanisms for each, r²SCAN+rVV10 was off by 0.33 eV on average (15% of their mean size), and too high in 4. On the same structures the error was 0.34 eV (15%) in HSE06-D3(BJ), 0.43 eV (19%) in rev-vdW-DF2, 0.49 eV (21%) in RPBE. Of 8 differences over 0.3 eV between those cases, r²SCAN+rVV10 had the right sign in 8, and was off by 0.63 eV (39%) on average. Most of the references rest on desorption peaks with an assumed prefactor, and are uncertain by about 15%. The largest misses, on diamond, are each for one mechanism. RPBE has no dispersion term, so can put a state that dispersion binds, as it does a large adsorbed molecule, far too high. The methods' agreement is therefore also counted without it. A value “on a cluster” is a hybrid's on the slab, corrected to the named method on a cluster that is cut from it, and so isn't independent of that hybrid's."}, {"for": ["none"], "about": "Plane-wave PAW DFT on slabs in the DFT code, with no zero-point terms. A learned potential proposed the structures, r²SCAN+rVV10 converged them, and any other method is a single point on those. This sort of step missed our check against measurements. Against 6 measured barriers to the desorption of H₂ from Si, Ge and diamond, and of HCl and HBr from Ge, with zero-point terms added and the lowest of our mechanisms for each, r²SCAN+rVV10 was off by 0.33 eV on average (15% of their mean size), and too high in 4. On the same structures the error was 0.34 eV (15%) in HSE06-D3(BJ), 0.43 eV (19%) in rev-vdW-DF2, 0.49 eV (21%) in RPBE. Of 8 differences over 0.3 eV between those cases, r²SCAN+rVV10 had the right sign in 8, and was off by 0.63 eV (39%) on average. Most of the references rest on desorption peaks with an assumed prefactor, and are uncertain by about 15%. The largest misses, on diamond, are each for one mechanism. RPBE has no dispersion term, so can put a state that dispersion binds, as it does a large adsorbed molecule, far too high. The methods' agreement is therefore also counted without it."}], "members": [{"member": "H", "note": "No saddle was found.", "r²SCAN+rVV10": 2.77, "CCSD(T) on a cluster": 2.8, "HSE06-D3(BJ)": 2.78, "rev-vdW-DF2": 2.45, "RPBE": 2.09, "ωB97M-V": 2.88}, {"member": "none", "note": "No saddle was found. Its own record lists a doubt.", "r²SCAN+rVV10": 2.55, "HSE06-D3(BJ)": 2.54, "rev-vdW-DF2": 2.23, "RPBE": 1.87}], "agreement": {"margin": 0.03, "all methods but CCSD(T) on a cluster and RPBE": {"on_each_member's_sign": {"agree": 2, "disagree": 0}, "on_each_pair's_order": {"agree": 1, "disagree": 0}}, "all methods": {"on_each_member's_sign": {"agree": 2, "disagree": 0}, "on_each_pair's_order": {"agree": 1, "disagree": 0}}, "HSE06-D3(BJ) against r²SCAN+rVV10": {"on_each_member's_sign": {"agree": 2, "disagree": 0}, "on_each_pair's_order": {"agree": 1, "disagree": 0}, "mean_difference": 0.0, "mean_absolute_difference_as_percent_of_the_mean_size": 0.4, "mean_absolute_difference_in_changes_between_members_as_percent_of_their_mean_size": 9.1}, "rev-vdW-DF2 against r²SCAN+rVV10": {"on_each_member's_sign": {"agree": 2, "disagree": 0}, "on_each_pair's_order": {"agree": 1, "disagree": 0}, "mean_difference": -0.32, "mean_absolute_difference_as_percent_of_the_mean_size": 12.0, "mean_absolute_difference_in_changes_between_members_as_percent_of_their_mean_size": 0.0}, "RPBE against r²SCAN+rVV10": {"on_each_member's_sign": {"agree": 2, "disagree": 0}, "on_each_pair's_order": {"agree": 1, "disagree": 0}, "mean_difference": -0.68, "mean_absolute_difference_as_percent_of_the_mean_size": 25.6, "mean_absolute_difference_in_changes_between_members_as_percent_of_their_mean_size": 0.0}}}, {"quantity": "the reaction energy, in eV", "methods_and_checks": [{"for": ["H"], "about": "Plane-wave PAW DFT on slabs in the DFT code, with no zero-point terms. A learned potential proposed the structures, r²SCAN+rVV10 converged them, and any other method is a single point on those. This sort of step missed our check against measurements. Against 6 measured barriers to the desorption of H₂ from Si, Ge and diamond, and of HCl and HBr from Ge, with zero-point terms added and the lowest of our mechanisms for each, r²SCAN+rVV10 was off by 0.33 eV on average (15% of their mean size), and too high in 4. On the same structures the error was 0.34 eV (15%) in HSE06-D3(BJ), 0.43 eV (19%) in rev-vdW-DF2, 0.49 eV (21%) in RPBE. Of 8 differences over 0.3 eV between those cases, r²SCAN+rVV10 had the right sign in 8, and was off by 0.63 eV (39%) on average. Most of the references rest on desorption peaks with an assumed prefactor, and are uncertain by about 15%. The largest misses, on diamond, are each for one mechanism. RPBE has no dispersion term, so can put a state that dispersion binds, as it does a large adsorbed molecule, far too high. The methods' agreement is therefore also counted without it. A value “on a cluster” is a hybrid's on the slab, corrected to the named method on a cluster that is cut from it, and so isn't independent of that hybrid's."}, {"for": ["none"], "about": "Plane-wave PAW DFT on slabs in the DFT code, with no zero-point terms. A learned potential proposed the structures, r²SCAN+rVV10 converged them, and any other method is a single point on those. This sort of step missed our check against measurements. Against 6 measured barriers to the desorption of H₂ from Si, Ge and diamond, and of HCl and HBr from Ge, with zero-point terms added and the lowest of our mechanisms for each, r²SCAN+rVV10 was off by 0.33 eV on average (15% of their mean size), and too high in 4. On the same structures the error was 0.34 eV (15%) in HSE06-D3(BJ), 0.43 eV (19%) in rev-vdW-DF2, 0.49 eV (21%) in RPBE. Of 8 differences over 0.3 eV between those cases, r²SCAN+rVV10 had the right sign in 8, and was off by 0.63 eV (39%) on average. Most of the references rest on desorption peaks with an assumed prefactor, and are uncertain by about 15%. The largest misses, on diamond, are each for one mechanism. RPBE has no dispersion term, so can put a state that dispersion binds, as it does a large adsorbed molecule, far too high. The methods' agreement is therefore also counted without it."}], "members": [{"member": "H", "r²SCAN+rVV10": 2.77, "CCSD(T) on a cluster": 2.8, "HSE06-D3(BJ)": 2.78, "rev-vdW-DF2": 2.45, "RPBE": 2.09, "ωB97M-V": 2.88}, {"member": "none", "note": "Its own record lists a doubt.", "r²SCAN+rVV10": 2.55, "HSE06-D3(BJ)": 2.54, "rev-vdW-DF2": 2.23, "RPBE": 1.87}], "agreement": {"margin": 0.03, "all methods but CCSD(T) on a cluster and RPBE": {"on_each_member's_sign": {"agree": 2, "disagree": 0}, "on_each_pair's_order": {"agree": 1, "disagree": 0}}, "all methods": {"on_each_member's_sign": {"agree": 2, "disagree": 0}, "on_each_pair's_order": {"agree": 1, "disagree": 0}}, "HSE06-D3(BJ) against r²SCAN+rVV10": {"on_each_member's_sign": {"agree": 2, "disagree": 0}, "on_each_pair's_order": {"agree": 1, "disagree": 0}, "mean_difference": 0.0, "mean_absolute_difference_as_percent_of_the_mean_size": 0.4, "mean_absolute_difference_in_changes_between_members_as_percent_of_their_mean_size": 9.1}, "rev-vdW-DF2 against r²SCAN+rVV10": {"on_each_member's_sign": {"agree": 2, "disagree": 0}, "on_each_pair's_order": {"agree": 1, "disagree": 0}, "mean_difference": -0.32, "mean_absolute_difference_as_percent_of_the_mean_size": 12.0, "mean_absolute_difference_in_changes_between_members_as_percent_of_their_mean_size": 0.0}, "RPBE against r²SCAN+rVV10": {"on_each_member's_sign": {"agree": 2, "disagree": 0}, "on_each_pair's_order": {"agree": 1, "disagree": 0}, "mean_difference": -0.68, "mean_absolute_difference_as_percent_of_the_mean_size": 25.6, "mean_absolute_difference_in_changes_between_members_as_percent_of_their_mean_size": 0.0}}}]}